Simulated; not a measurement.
{"formula": "W3MoS8", "space_group": "P-6m2", "property": "pair of antisites", "of": {"defect": "Mo and W on each other's sites", "charge": 0}, "method": {"name": "r²SCAN+rVV10 supercell, relaxed in a fixed cell", "program": "dft", "known_error": "It wasn't checked against measurement; in seven tests a larger cell changed it by up to 0.34 eV, and may change it by more where the two atoms aren't neighbours or leave their sites."}, "notes": ["Two nearby atoms of unlike elements, from among Mo and W, were exchanged in a supercell of 108 atoms that repeats every 9.5 Å, and all atoms were relaxed in the fixed cell.", "Only the neutral defect was calculated, though in a crystal with a gap a charged one may cost less.", "An element's sites are numbered in the order in which the structure lists them.", "The values leave out spin–orbit coupling."], "caution": "The crystal's structure or ground state is in some doubt; see the notes after the results.", "structure": {"cell": {"a": 3.171, "c": 24.954}, "sites": [["W", "1a", 0, 0, 0], ["W", "2h", "1/3", "2/3", 0.2503], ["Mo", "1b", 0, 0, 0.5], ["S", "2g", 0, 0, 0.1876], ["S", "2g", 0, 0, 0.3129], ["S", "2h", "1/3", "2/3", 0.0626], ["S", "2h", "1/3", "2/3", 0.4376]], "relaxed_in": "r²SCAN+rVV10", "starting_structure": "a calculated one from the Alexandria database"}, "values": {"energy_to_exchange_two_nearby_atoms_eV": -0.04}, "ground_state": {"method": "r²SCAN+rVV10", "program": "dft", "energy_above_hull_meV_per_atom": 0, "magnetic_order": "none"}, "notes_on_the_results": {"notes": ["The cheapest pair is Mo–W2 (6.50 Å), whose exchange takes −0.04 eV. Since that is below zero, the crystal is lower with some atoms exchanged than in this order.", "The mean distance to the atoms that were nearest to each site goes from 2.40 to 2.40 Å with W on Mo's site (6 S) and from 2.41 to 2.41 Å with Mo on W2's site (6 S).", "The crystal's gap in r²SCAN+rVV10 is 0.95 eV, and the swap leaves no level deep in it, and no free electrons or holes.", "A learned potential (PET-OMat) gave DFT its first guesses, and found no other low minimum by pushing the atoms around this pair, leaving aside any in which it goes back. Also relaxed: Mo–W2 (7.23 Å), at the same energy.", "The remaining notes are on the crystal's structure and ground state.", "The crystal's relaxation began in space group P3m1 with 12 atoms in the primitive cell, and ended within 0.03 Å of the higher symmetry of space group P-6m2.", "At its size, the gap in r²SCAN+rVV10 is typically 20 to 40% too narrow, by our tests, and can be under half the real one."]}, "run_times": {"this_property": ["The learned potential PET-OMat, relaxations of a supercell with an antisite pair (108 atoms, 2 defect positions): 33 s on 16 vCPUs (AMD EPYC).", "r²SCAN+rVV10 relaxation in a fixed cell, 3 runs (108 atoms, 9 k-points, 4 steps): 72 to 86 s each on 16 vCPUs (AMD EPYC), summing to 3.8 min.", "r²SCAN+rVV10 single point, 6 runs (108 atoms): from 95 s (9 k-points, spin-polarised) to 2.7 min (32 k-points) on 16 vCPUs (AMD EPYC), summing to 13 min.", "r²SCAN+rVV10 single point, 2 runs (12 atoms): 10 s (81 k-points) and 20 s (288 k-points) on 4 vCPUs (AMD EPYC).", "Together these used 4.6 vCPU-hours.", "Its runs, timed or not, include those on the perfect crystal."]}}